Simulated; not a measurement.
{"formula": "Ca8Cu2Al", "space_group": "C2/m", "property": "plasma frequency and Fermi velocity", "method": {"name": "r²SCAN", "program": "The DFT code and BoltzTraP2 26.3.1", "known_error": "In our tests on 28 metals, its plasma frequencies missed the measured ones by 13% in the median and were mostly too high, most of all in the magnets Fe and FeSn, at 1.7 and 2.6 times the measured."}, "notes": ["BoltzTraP2 interpolated the bands from 468 irreducible k-points. The sums over the Fermi surface are at 300 K, without spin–orbit coupling. The plasma frequency is Drude's, unscreened. All electrons are taken to have one mean free path λ, which isn't calculated. Correlations that make electrons heavier are left out."], "structure": {"cell": {"a": 9.276, "b": 13.629, "c": 5.657, "beta": 104.35}, "sites": [["Ca", "4g", 0, 0.2406, 0], ["Ca", "4i", 0.3723, 0, 0.1896], ["Ca", "8j", 0.1935, 0.1296, 0.5847], ["Cu", "4h", 0, 0.3168, 0.5], ["Al", "2a", 0, 0, 0]], "relaxed_in": "r²SCAN", "starting_structure": "a calculated one from the Alexandria database"}, "values": {"plasma_frequency_eV": 2.28, "rms_fermi_velocity_1e5_m_per_s": 3.22, "resistivity_times_mean_free_path_1e-16_ohm_m2": 32.5, "lowest_plasma_frequency_eV": 2.08, "highest_plasma_frequency_eV": 2.39, "resistivity_times_mean_free_path_along_best_axis_1e-16_ohm_m2": 30.1, "resistivity_times_mean_free_path_along_worst_axis_1e-16_ohm_m2": 36.8}, "ground_state": {"method": "r²SCAN", "program": "dft", "energy_above_hull_meV_per_atom": 88, "magnetic_order": "none"}, "notes_on_the_results": {"notes": ["The plasma frequency is 2.39 eV along b, 2.36 at 4° from a and 2.08 at 4° from the normal to the ab plane, with a root mean square of 2.28. On their own k-mesh, these sums have 0.60 states per eV and atom at the Fermi level.", "The resistivity times λ is 30.1 × 10⁻¹⁶ Ω m² at 17° from a, 31.2 along b and 36.8 at 17° from the normal to the ab plane, with a harmonic mean of 32.5."]}, "run_times": {"this_property": ["r²SCAN single point with band energies, 5 runs (11 atoms, 144 k-points): from 13 s (bands at 69 k-points) to 22 s (bands at 320 k-points) on 16 vCPUs (AMD EPYC), summing to 88 s.", "BoltzTraP2, band interpolation and Boltzmann transport, 3 runs (11 atoms, 8 bands): from 2 s (69 irreducible k-points) to 4 s (468 irreducible k-points) on 4 vCPUs (AMD EPYC), summing to 9 s.", "Together these used 24 vCPU-minutes."]}}